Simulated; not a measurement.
{"formula": "Li3Al2", "space_group": "R-3m", "property": "relaxed structure and ground state", "method": {"name": "r²SCAN+rVV10", "program": "dft", "in_general": "The crystal is relaxed with density functional theory in a plane-wave PAW code, using r²SCAN+rVV10, with spin. That is r²SCAN, a meta-GGA functional, with the nonlocal rVV10 term for dispersion forces. DFT starts from a learned potential's guess (PET-MAD or PET-OMat) where that lies near the starting structure, and from the starting structure too where the guess goes far. A few collinear magnetic orders are tried wherever a moment survives, and the relaxation keeps the starting symmetry unless such an order lowers it. All this is at 0 K, for perfectly ordered crystals, without zero-point energy, spin–orbit coupling or a Hubbard U."}, "structure": {"cell": {"a": 4.444, "c": 14.118}, "sites": [["Li", "3a", 0, 0, 0], ["Li", "6c", 0, 0, 0.4032], ["Al", "6c", 0, 0, 0.1963]], "relaxed_in": "r²SCAN+rVV10", "starting_structure": "a calculated one from the Materials Project", "before_relaxation": {"space_group": "R-3m", "cell": {"a": 4.434, "c": 14.119}, "sites": [["Li", "3a", 0, 0, 0], ["Li", "6c", 0, 0, 0.4022], ["Al", "6c", 0, 0, 0.1964]]}}, "values": {"volume_Å3_per_atom": 16.1, "density_g_per_cm3": 1.54, "formation_energy_eV_per_atom": -0.188, "cohesive_energy_eV_per_atom": 2.66, "band_gap_eV": 0.0, "magnetic_order": "none"}, "notes_on_the_results": {"notes": ["Relaxed Li₃Al₂: space group R-3m, 5 atoms in the primitive cell, 16.10 Å³ per atom, 1.54 g/cm³", "Neighbours: Li1 has 6 Li at 2.75 Å and 8 Al (2 at 2.77 and 6 at 3.21 Å). Li2 has 7 Li (1 at 2.73, 3 at 2.75 and 3 at 3.24 Å) and 7 Al (3 at 2.74, 1 at 2.92 and 3 at 3.13 Å). Al has 3 Al at 2.70 Å and 11 Li at 2.74 to 3.21 Å.", "Formation energy: −0.188 eV per atom, from bcc Li (space group Im-3m) and fcc Al (space group Fm-3m).", "Cohesive energy: 2.66 eV per atom, from free atoms. The elements' own are Li 1.62, Al 3.74.", "Magnetism: no moments survive from a start with parallel spins.", "Band gap (r²SCAN+rVV10): none, so it is a metal. The density of states at the Fermi level, averaged over about 0.1 eV, is 0.19 per eV per atom."]}, "run_times": {"this_calculation": ["r²SCAN+rVV10 single point, 4 runs (5 atoms): from 4 s (448 k-points, light settings) to 6 s (448 k-points, spin-polarised, light settings) on 4 vCPUs (Intel Xeon), summing to 21 s.", "r²SCAN+rVV10 relaxation, 2 runs (5 atoms): 3 s (675 k-points, 5 steps) and 5 s (11×11×11 k-mesh, 4 steps) on 16 vCPUs.", "r²SCAN+rVV10 single point with band energies (5 atoms, 675 k-points, bands at 292 k-points): 6 s on 4 vCPUs (Intel Xeon).", "Together these used 3.9 vCPU-minutes."]}}